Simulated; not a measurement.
{"formula": "Na3O(OH)", "space_group": "Ima2", "property": "electric field gradients and quadrupole couplings", "method": {"name": "r²SCAN", "program": "dft", "known_error": "In our tests on 74 crystals, 83 quadrupole couplings of various elements lay typically 10% from the measured ones, and within 25% four times in five, though small ones can be far off."}, "notes": ["The gradients are for atoms at rest. Vzz is the tensor's principal value of largest size. A coupling is the size of eQVzz/h, for the isotope's tabulated quadrupole moment Q (Stone, IAEA, INDC(NDS)-0833, 2021). A site's number counts its element's sites in the structure's order.", "Our tests had no ²H. Where water or a CH₃, NH₃ or NH₄ group turns, a measured coupling is an average, and can be far smaller.", "The remaining notes are on the crystal's structure and ground state.", "The gap in r²SCAN is typically 20 to 30% too narrow, by our tests."], "caution": "Some of these results are doubtful; see the notes after them.", "structure": {"cell": {"a": 5.825, "b": 5.538, "c": 10.281}, "sites": [["Na", "4a", 0, 0, 0], ["Na", "4a", 0, 0, 0.2632], ["Na", "4a", 0, 0, 0.5617], ["O", "4b", 0.25, 0.2115, 0.1288], ["O", "4b", 0.25, 0.7192, 0.9018], ["H", "4b", 0.25, 0.6637, 0.3318]], "relaxed_in": "r²SCAN", "starting_structure": "a calculated one from the Alexandria database"}, "values": {"sites": {"Na1": {"Vzz_1e21_V_per_m2": -1.06, "asymmetry": 0.72, "Vzz_axis": "at 37° to its shortest bond (to O)", "isotope": "23Na", "quadrupole_coupling_size_MHz": 2.67, "highest_NQR_line_MHz": 1.45}, "Na2": {"Vzz_1e21_V_per_m2": 1.12, "asymmetry": 0.89, "Vzz_axis": "at 84° to its shortest bond (to O)", "isotope": "23Na", "quadrupole_coupling_size_MHz": 2.82, "highest_NQR_line_MHz": 1.59}, "Na3": {"Vzz_1e21_V_per_m2": -3.34, "asymmetry": 0.37, "Vzz_axis": "at 18° to its shortest bond (to O)", "isotope": "23Na", "quadrupole_coupling_size_MHz": 8.39, "highest_NQR_line_MHz": 4.29}, "O1": {"Vzz_1e21_V_per_m2": 1.4, "asymmetry": 0.08, "isotope": "17O", "quadrupole_coupling_size_MHz": 0.868, "highest_NQR_line_MHz": 0.26}, "O2": {"Vzz_1e21_V_per_m2": 15.3, "asymmetry": 0.05, "isotope": "17O", "quadrupole_coupling_size_MHz": 9.48, "highest_NQR_line_MHz": 2.84}, "H": {"Vzz_1e21_V_per_m2": 4.4, "asymmetry": 0.01, "isotope": "2H", "quadrupole_coupling_size_MHz": 0.304, "highest_NQR_line_MHz": 0.229}}}, "ground_state": {"method": "r²SCAN", "program": "dft", "energy_above_hull_meV_per_atom": 60, "magnetic_order": "none"}, "notes_on_the_results": {"notes": ["Where the asymmetry is near 1, Vzz's sign and axis say little."]}, "run_times": {"this_property": ["r²SCAN single point with electric field gradients (12 atoms, 245 k-points): 16 s on 4 vCPUs (Intel Xeon)."]}}